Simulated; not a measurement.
{"material": "amorphous As₂₅Ge₇Sb₆Te₆₂", "nominal_atomic_percent": {"As": 25.0, "Ge": 7.0, "Sb": 6.0, "Te": 62.0}, "how_its_cells_were_made": "A learned potential (a NEP) cooled 6 melts of about 100 atoms (starting temperature 1200 K) at 0.7 K/ps, under 0.3 GPa, and another, PET-MAD, annealed them. VASP, in r²SCAN+rVV10 without spin, then relaxed each glass's atoms and volume at 0 K. The melts were cooled under a load, which was chosen to bring six trial glasses near their measured densities. So fast a quench leaves more disorder than a real glass has, and the composition may really crystallise or unmix.", "cell": "Number 3 of 6. One cell's values scatter about the glass's.", "atoms_in_the_cell": {"As": 24, "Ge": 7, "Sb": 6, "Te": 60}, "structure": {"method": "A learned potential's quench, last relaxed in r²SCAN+rVV10 by our DFT code.", "cubic_cell_side_angstrom": 14.711, "positions_angstrom": {"As": [[5.84, 6.8, 8.44], [7.4, 6.92, 10.36], [7.03, 8.92, 5.14], [0.52, 14.1, 7.61], [6.86, 1.33, 4.11], [7.79, 7.34, 6.9], [14.65, 0.57, 2.89], [5.55, 0.13, 0.43], [9.04, 8.88, 8.36], [13.76, 4.53, 7.02], [10.73, 12.92, 8.76], [5.93, 3.43, 3.07], [13.51, 8.73, 12.05], [0.43, 0.58, 12.17], [14.21, 13.82, 0.93], [12.4, 6.04, 0.81], [4.61, 0.23, 4.21], [14.57, 11.96, 4.56], [1.71, 13.17, 5.65], [1.99, 4.82, 10.45], [13.04, 13.81, 4.08], [14.31, 6.65, 13.07], [14.28, 6.23, 8.76], [8.77, 5.13, 9.22]], "Ge": [[4.39, 3.92, 5.02], [6.83, 11.94, 6.47], [8.84, 7.55, 1.34], [6.16, 2.1, 13.75], [4.47, 0.74, 6.66], [6.37, 6.87, 3.94], [7.47, 0.14, 1.98]], "Sb": [[5.24, 8.78, 13.88], [13.15, 8.16, 7.15], [9.3, 13.89, 12.34], [9.97, 3.05, 6.7], [1.01, 9.03, 10.49], [14.15, 6.56, 3.59]], "Te": [[3.32, 9.33, 2.78], [4.51, 3.98, 10.6], [4.31, 11.0, 0.71], [11.83, 8.69, 0.55], [10.63, 1.71, 4.38], [11.77, 10.73, 9.89], [2.13, 1.53, 7.62], [9.47, 9.02, 4.14], [9.51, 1.17, 0.69], [2.1, 6.1, 8.16], [9.21, 7.43, 13.36], [8.75, 13.74, 5.71], [0.76, 8.2, 5.52], [10.71, 6.97, 9.37], [7.0, 1.64, 11.26], [11.96, 5.77, 5.47], [8.2, 12.4, 2.6], [3.36, 12.59, 9.28], [5.24, 12.41, 4.29], [5.99, 9.89, 11.27], [1.85, 3.19, 4.87], [1.76, 11.15, 12.22], [11.09, 4.83, 13.55], [2.67, 11.06, 6.95], [4.37, 14.42, 11.71], [10.3, 5.34, 2.26], [1.74, 7.58, 1.42], [2.1, 4.5, 2.27], [7.98, 3.47, 0.36], [10.41, 10.17, 6.54], [13.85, 13.09, 11.37], [3.51, 2.08, 1.57], [11.64, 0.01, 10.58], [4.45, 8.92, 9.18], [14.62, 3.29, 0.23], [12.91, 9.06, 3.13], [5.54, 3.04, 7.21], [8.81, 0.73, 7.98], [13.05, 1.47, 13.45], [14.51, 10.07, 14.09], [3.79, 3.22, 13.67], [7.82, 4.76, 4.51], [14.25, 10.64, 8.48], [10.77, 11.85, 13.61], [13.05, 0.33, 6.4], [2.19, 6.61, 12.38], [10.83, 12.74, 1.53], [1.68, 14.2, 14.22], [6.02, 12.88, 13.33], [6.26, 6.61, 1.35], [13.03, 5.07, 11.42], [1.06, 12.02, 2.2], [9.4, 3.25, 11.02], [7.82, 9.87, 14.09], [6.02, 5.67, 12.19], [8.66, 12.09, 10.2], [5.75, 13.71, 8.27], [4.08, 6.52, 5.09], [12.26, 2.99, 8.49], [12.99, 2.62, 2.56]]}}, "density": {"method": "The volume that VASP's r²SCAN+rVV10 gave after the learned potential's quench.", "known_error": "It was about 4% under the measured density in 32 chalcogenide glasses and films.", "g_per_cm3": 5.58}, "thermal_conductivity": {"method": "Calculated by the harmonic theory of Allen and Feldman, in r²SCAN+rVV10 without spin, by our plane-wave PAW DFT code. That relaxed the cell's atoms again at its volume, to 0.003 eV/Å, and found its force constants by perturbation theory, at 300 eV and Γ. They were interpolated to 4×4×4 wavevectors. The long-ranged forces of the Born charges are left out in this cell, where the filled and empty levels at that k-point, which may be a defect's, lie within 0.5 eV, and the levels there are smeared by 0.05 eV. A mode's diffusivity sums its couplings to the others by the heat flux, and we gave that sum's delta function a Gaussian's standard deviation of 0.3 meV, which is four spacings of the lower half of the modes. The modes have Bose–Einstein statistics, and the structure is frozen at every temperature. Anharmonicity, the long free paths of sound waves, any electrons' heat and a film's interfaces are left out.", "known_error": "It usually reads low, and it failed its check on changes. For about 35 chalcogenide glasses and films at room temperature, it gave a median of about 0.75 of the measured value, and 0.6 to 1.15 for eight in ten. Most bulk selenides read about 0.7, as did Ge₂Sb₂Te₅, the best-measured film, while one laboratory's films and two Te-rich glasses mostly read high. It followed the changes among bulk Ge–Ga–Se glasses, but among like tellurides it did worse than assuming none. Other temperatures are unchecked, and many such glasses soften or crystallise below 600 K.", "at_300_k_w_per_m_k": 0.131, "along_x_y_and_z_at_300_k_w_per_m_k": [0.128, 0.123, 0.143], "by_temperature_w_per_m_k": {"100 K": 0.124, "150 K": 0.129, "200 K": 0.13, "250 K": 0.131, "300 K": 0.131, "400 K": 0.132, "500 K": 0.132, "600 K": 0.132}}, "run_times": ["r²SCAN+rVV10 relaxation, perturbation theory and Allen–Feldman sums in our DFT code (97 atoms): 1,152 s on 16 vCPUs (AMD EPYC)."]}